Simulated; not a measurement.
{"step": "Ta(CH3CH(CH2)CH3)Br4* → TaBr4* + CH3CH(CH2)CH3*", "abbreviations": {"CH3CH(CH2)CH3": "isobutyl, C4H9"}, "face": "Al₃Ta(110)", "about": "Part of a network of reactions for the thermal atomic layer deposition of Al3Ta on itself. The slab was cut from the crystal at rev-vdW-DF2's lattice (a = 3.846, c = 8.550 Å), and is 8.1 Å thick, with its lowest 57% of atoms held and Al outermost. In rev-vdW-DF2 it had the lowest surface energy of 23 endings of 9 low-index faces that aren't polar, each in its smallest cell, at chemical potentials midway between those of the film's equilibria with its two neighbouring solids. In rev-vdW-DF2's tests of this slab with Cl, CO and an adatom, a finer k-mesh than the energies' moved an energy of adsorption by up to 0.01 eV (0.7%), a wider cell (where the site was the same) by 0.01 eV (0.6%), and more held layers by 0.04 eV (2.3%), where the percentages are of those energies' mean size.", "method": "Plane-wave PAW DFT in our DFT code. rev-vdW-DF2 made the structures and vibrations, from starts that learned potentials proposed, and r²SCAN+rVV10, optB88-vdW and RPBE are single points on those structures. optB88-vdW is close kin to rev-vdW-DF2, so their agreement shows little, and RPBE has no dispersion, so it binds large fragments too weakly. A star marks what is adsorbed. Each fragment is alone in its cell on a clean face, where a film that grows is crowded and rough. Energies are electronic, with no zero-point energy unless they say so. The slab is Al66Ta18, with its lowest 48 atoms held, in a cell of 1.40 nm² by 27.5 Å, with a dipole correction. Its k-mesh is 2×2 shifted for structures and 3×3 for energies, which are extrapolated from a Gaussian smearing of 0.2 eV. Each energy had a search for lower electronic states. rev-vdW-DF2's also tested for a magnet, and the other methods have spin only where it found one. Wavenumbers are with the slab held still, so by the reduced mass the stretch of a bond to one of its atoms is too low, by up to about half where that atom is much the lighter. Reactants and products are each at their lowest found, and apart, from runs that aren't among those timed here. Atoms count as bonded within 1.22 times the sum of their covalent radii plus 0.1 Å, and hollows of different stacking aren't told apart.", "search": "The learned potential PET-MAD began 36 scans and 80 guesses with the bonds half made, and refined the lowest, which it also tried at 24 other places. Another learned potential climbed from 32 copies of the lowest tops. DFT tried 3 of the lowest paths, and a lower one may exist. Moves between sites and conformers are taken to be faster than the step. One calculator jumped between all these structures, which is the likely cause of any warning on its trajectory's energy.", "known_errors": ["Against 15 barriers of small molecules on Ru, Rh, Ir and NiAl, derived from measurements (three are those of functionals that match molecular beams, one of them RPBE), the mean absolute error was 0.41 eV (46% of the mean size) in rev-vdW-DF2, 0.50 (55%) in r²SCAN+rVV10, 0.35 (39%) in optB88-vdW and 0.16 (18%) in RPBE. On average rev-vdW-DF2 put the 7 from the gas 0.56 eV (77%) too low, the 5 splittings on the surface 0.29 eV (31%) too low and the 3 recombinations 0.28 eV (22%) too high. In rev-vdW-DF2, 29 differences between them of over 0.2 eV (0.87 on average) were 58% off, and 86% had the right sign. So rev-vdW-DF2 missed our pass mark (0.2 eV and 25%, with differences under 50% off and 85% right in sign). RPBE met it. Trends between faces are barely tested. No measured case had a halogen, a precursor or a large ligand, or was on Mo or a silicide.", "In all 26 whole reactions that were checked against tabulated enthalpies (of metal halides, carbonyls and RuO₄), all four methods put the way from the gaseous precursor to the film too far uphill, by a mean 1.6 to 1.9 eV a molecule (47% to 57% of the mean size). Their spread doesn't show this error, and how it's shared among the steps is unknown.", "A random 162 steps were searched again on PET-MAD alone, about three times as hard and from another seed. In rev-vdW-DF2 its top was over 0.1 eV lower (about 14% of a typical barrier) in 24, and that much higher in 11. Only 10 of the lower ones were converged saddles that lead to the products, and those were at most 0.5 eV lower.", "As a test of the program alone, VASP made r²SCAN+rVV10 single points on the same structures for 1099 steps of smaller fragments without spin. Its barriers differed from our DFT code's by a mean 0.004 eV (0.6% of their mean size), and by at most 0.03."], "outcome": "The top is a saddle that was converged on DFT's forces, with a negative curvature along its mode. DFT relaxations from its two sides gave the structures before and after it. Those could stop at 0.05 eV/Å, so either may be a shelf and no true minimum.", "top_above_the_reactants_eV": {"rev-vdW-DF2": 0.13, "r²SCAN+rVV10": 0.4, "optB88-vdW": 0.11, "RPBE": 0.42, "range": "0.31 eV, 117% of their mean size (0.29 eV without RPBE)"}, "reaction_energy_eV": {"rev-vdW-DF2": -1.17, "r²SCAN+rVV10": -0.92, "optB88-vdW": -1.16, "RPBE": -1.16, "range": "0.25 eV, 23% of their mean size (0.25 eV without RPBE)", "signs": "agree"}, "rates": {"about": "By transition-state theory, at kT/h over the highest in free energy of the top and the two sides, with no tunnelling, diffusion or count of equivalent paths. Where two fragments meet, a constant is per site, and is to be multiplied by both coverages. The adsorbate's atoms vibrate harmonically on a rigid slab, with imaginary modes and those under 50 cm⁻¹ raised to that, which understates the entropy of what is loosely bound.", "°C": [200, 300, 400], "forward": {"rev-vdW-DF2_zero_point_change_to_the_top_eV": -0.04, "rev-vdW-DF2_prefactor_over_the_top_at_300_°C_per_s": "2.6e+12", "log10_rate_constant_per_s": {"rev-vdW-DF2": [11.4, 11.6, 11.7], "r²SCAN+rVV10": [8.6, 9.3, 9.7], "optB88-vdW": [11.6, 11.8, 11.9], "RPBE": [8.3, 9.1, 9.6], "range": [3.3, 2.7, 2.3], "range_without_RPBE": [3.0, 2.5, 2.2]}}, "backward": {"rev-vdW-DF2_zero_point_change_to_the_top_eV": 0.01, "rev-vdW-DF2_prefactor_over_the_top_at_300_°C_per_s": "4.6e+11", "log10_rate_constant_per_s": {"rev-vdW-DF2": [-2.2, 0.2, 1.9], "r²SCAN+rVV10": [-2.5, 0.0, 1.7], "optB88-vdW": [-2.0, 0.4, 2.1], "RPBE": [-5.2, -2.2, -0.2], "range": [3.2, 2.6, 2.3], "range_without_RPBE": [0.5, 0.4, 0.4]}}}, "in_rev-vdW-DF2": {"apart": {"Ta(CH3CH(CH2)CH3)Br4*": "Ta to 4 Al and 1 Ta; Br to 1 Al (×4)", "TaBr4*": "Ta to 4 Al and 1 Ta; Br to 1 Al (×4)", "CH3CH(CH2)CH3*": "C to 1 Al"}, "along_the_path": {"before": {"eV_against_the_top_on_the_structures_mesh": -0.11, "parting_Ta1–C6_Å": 2.47, "bonded": "Ta to 3 Al and 1 Ta; Br to 2 Al; Br to 1 Al (×2); C to 1 Al"}, "top": {"eV_against_the_top_on_the_structures_mesh": 0.0, "parting_Ta1–C6_Å": 3.23, "bonded": "Ta to 4 Al and 1 Ta; Br to 2 Al; Br to 1 Al (×2); C to 1 Al"}, "after": {"eV_against_the_top_on_the_structures_mesh": -0.06, "parting_Ta1–C6_Å": 3.85, "bonded": "Ta to 5 Al and 1 Ta; Br to 1 Al (×3); C to 1 Al"}}, "at_the_top": {"bonds_to_the_slab_Å": {"Ta1–Al(s)": [2.71, 3.0, 3.03, 3.4], "Ta1–Ta(s)": [2.91], "Br2–Al(s)": [2.53, 3.01], "Br4–Al(s)": [2.47], "Br5–Al(s)": [2.5], "C6–Al(s)": [2.09]}, "own_bonds_Å": {"Ta1–Br2": 2.85, "Ta1–Br3": 2.57, "Ta1–Br4": 2.7, "Ta1–Br5": 2.75, "C6–C9": 1.53, "C9–C11": 1.54, "C9–C15": 1.53}, "bader_charge_e": -2.32, "bader_charges_e": {"Ta1": 0.85, "Br2": -0.68, "Br3": -0.52, "Br4": -0.67, "Br5": -0.68, "C6": -0.64, "C9": 0.09, "C11": 0.02, "C15": -0.01}, "work_function_eV": {"clean": 4.01, "with_it": 4.71}, "d_band_centre_of_the_bonded_atoms_when_clean_eV": 0.47, "largest_move_of_a_slab_atom_Å": 0.32, "wavenumbers_cm-1": "37i 30 44 52 60 72 73 81 85 101 105 117 132 133 143 151 155 165 184 197 233 248 303 374 403 498 598 809 898 911 945 983 1041 1128 1141 1184 1284 1314 1320 1355 1376 1429 1434 1443 1453 2843 2851 2913 2925 2953 2978 2990 3005 3014", "structure_Å": "Ta1 0.00 0.00 1.66; Br2 -2.62 -0.96 2.24; Br3 0.05 -0.51 4.18; Br4 -1.24 2.25 2.49; Br5 2.25 1.39 2.41; C6 1.94 -2.49 2.32; H7 2.21 -3.49 1.92; H8 0.95 -2.62 2.76; C9 2.95 -2.10 3.40; H10 2.64 -1.14 3.84; C11 2.90 -3.15 4.52; H12 3.20 -4.14 4.15; H13 3.58 -2.88 5.35; H14 1.89 -3.23 4.93; C15 4.39 -1.94 2.90; H16 4.75 -2.87 2.42; H17 5.08 -1.72 3.73; H18 4.47 -1.09 2.20; Ta(s) 0.52 0.25 -1.19; Al(s) 1.93 -1.86 0.32; Al(s) -0.84 2.43 0.06; Al(s) -0.82 -2.05 0.10; Al(s) 1.94 2.33 0.11; Al(s) -3.56 -1.87 0.07"}}, "run_times": ["a search for a fragment's poses with the learned potential PET-MAD (102 atoms): 867 s on 16 vCPUs (AMD EPYC).", "a search for a step's saddles with the learned potential PET-MAD (102 atoms): 3,723 s on 16 vCPUs (AMD EPYC).", "rev-vdW-DF2 search for a saddle and its ends in our DFT code, with the learned potential PET-MAD choosing the steps, 2 runs (102 atoms): 1,158 to 1,422 s each on 16 vCPUs (AMD EPYC, Intel Xeon).", "rev-vdW-DF2 relaxation of a slab in our DFT code (84 atoms): 35 s on 16 vCPUs (AMD EPYC).", "rev-vdW-DF2 single point on a slab in our DFT code, with a search for lower electronic states, 2 runs (84 atoms): 17 to 232 s each on 16 vCPUs (AMD EPYC).", "r²SCAN+rVV10 single point on a slab in our DFT code, with a search for lower electronic states, 2 runs (84 to 102 atoms): 101 to 258 s each on 16 vCPUs (AMD EPYC).", "optB88-vdW single point on a slab in our DFT code, with a search for lower electronic states, 2 runs (84 to 102 atoms): 38 to 46 s each on 16 vCPUs (AMD EPYC).", "RPBE single point on a slab in our DFT code, with a search for lower electronic states, 2 runs (84 to 102 atoms): 43 to 144 s each on 16 vCPUs (AMD EPYC, Intel Xeon).", "searches for saddles and their ends with a learned potential, and not DFT (102 atoms): 36 s on one shared H100.", "rev-vdW-DF2 single point on a slab in our DFT code, with a search for lower electronic states (102 atoms): 348 s on 32 vCPUs (Intel Xeon).", "rev-vdW-DF2 force constants of an adsorbate by finite differences in our DFT code, 3 runs (102 atoms): 1,000 to 2,027 s each on 16 vCPUs (AMD EPYC, Intel Xeon)."]}